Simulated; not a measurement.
{"formula": "TaCoAs", "space_group": "Pnma", "property": "magnetic ordering temperature, exchange couplings and magnons", "method": {"name": "r²SCAN linear response, with a classical Monte Carlo", "program": "The DFT code and UppASD 6.0.2"}, "notes": ["The spins are turned slightly, with all the electrons free to relax, and the energy is mapped on E = −Σ J e·e over pairs of unit vectors, so a positive J favours parallel spins.", "The Curie–Weiss temperature is much rougher than an ordering temperature, and can have the wrong sign where couplings compete.", "A coupling's neighbours are the number of such pairs that an atom of its first site has, on average.", "The values leave out spin–orbit coupling.", "The remaining notes are on the crystal's structure and ground state.", "r²SCAN puts the magnetic metals Cr, Fe and Co too low in energy beside many of their compounds, so one that has been made can seem unstable, most of all where that element is among its competing phases.", "r²SCAN can give a metal moments that are too large, or that the real one lacks, and can choose the wrong order."], "caution": "Some of these results are doubtful; see the notes after them.", "values": {"curie_temperature_K": 279, "mean_field_temperature_K": 410, "curie_weiss_temperature_K": 410, "model_keeps_the_order": true, "magnon_bandwidth_meV": 452, "mean_spins_with_what_they_induce_μB": {"Co": 0.79}, "chief_couplings": [{"pair": "Co–Co", "distance_Å": 2.79, "neighbours": 2, "J_meV": 29.9}, {"pair": "Co–Co", "distance_Å": 3.7, "neighbours": 2, "J_meV": 1.9}, {"pair": "Co–Co", "distance_Å": 4.08, "neighbours": 2, "J_meV": 6.1}, {"pair": "Co–Co", "distance_Å": 4.22, "neighbours": 4, "J_meV": 4.4}, {"pair": "Co–Co", "distance_Å": 4.89, "neighbours": 2, "J_meV": 2.1}, {"pair": "Co–Co", "distance_Å": 5.51, "neighbours": 4, "J_meV": 1.8}, {"pair": "Co–Co", "distance_Å": 5.51, "neighbours": 2, "J_meV": 0.0}]}, "structure": {"cell": {"a": 6.269, "b": 3.695, "c": 7.139}, "sites": [["Ta", "4c", 0.0202, 0.25, 0.169], ["Co", "4c", 0.1476, 0.25, 0.5675], ["As", "4c", 0.281, 0.25, 0.878]], "relaxed_in": "r²SCAN", "starting_structure": "a calculated one from the Materials Project"}, "ground_state": {"method": "r²SCAN", "program": "dft", "energy_above_hull_meV_per_atom": 64, "magnetic_order": "ferromagnetic"}, "notes_on_the_results": {"notes": ["In this calculation it is a metal.", "All of one atom's couplings add up to: Co +106 meV. The model fades them out between 12 and 24 Å, and each sum is of the faded ones, though the chief couplings are given whole.", "In the model this order is stable against every small turn, so no spiral, canting or other order lies lower.", "Moments this small change their size as they turn, which the model leaves out, so the temperatures may be wrong by a factor of two or more.", "The magnons are from linear spin-wave theory without anisotropy, and the stiffness D of ħω = Dq² is 333 meV Å², the geometric mean of three principal values that run from 93 to 810. That is an exchange stiffness A of 2.6 pJ/m. But the long waves depend too much on distant couplings for that to be given as a value. The higher magnons would be broadened by the electrons' spin flips. The model holds these small moments at a fixed size, so its magnons may be far off.", "The response is on a k-mesh of 512 points, with a smearing of 0.1 eV.", "A metal's distant couplings converge slowly. In our test on 142 metals of up to 16 atoms, by the force theorem, a k-mesh 1.5 times as fine, with the couplings faded out by 36 Å, changed the mean-field temperature by a median 1%. It changed those stiffnesses and magnon speeds that we would give as values by a median 3%, and one in ten by over 14%, and it reversed the order's stability against small turns in 9 of the metals."]}, "run_times": {"this_property": ["r²SCAN single point (12 atoms, 90 k-points, spin-polarised, light settings): 9 s on 4 vCPUs (AMD EPYC).", "r²SCAN single point with exchange couplings (12 atoms, 512 k-points, spin-polarised): 10 min on 16 vCPUs (Intel Xeon).", "UppASD, classical Heisenberg Monte Carlo temperature scan with the model's ground state and spin waves (4 spins and 2,748 couplings per cell, supercells of some thousands of spins): 6.3 min on 4 vCPUs (AMD EPYC).", "Together these used 3.2 vCPU-hours."]}}